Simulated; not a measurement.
{"formula": "Mn2Ru3Ga", "space_group": "Cmmm", "property": "magnetocrystalline anisotropy and orbital moments", "method": {"name": "r²SCAN with spin–orbit coupling, in the projected form, by second variation, summed by tetrahedra", "program": "dft", "known_error": "On 20 ferromagnetic metals in our tests, given their measured structures and orders, it had the measured easy direction for 16 and the anisotropy constant within a factor of two for 10, but another order can reverse its sign. r²SCAN has no unique form for spins that can tilt. On 60 random magnets with small cells, in the DFT code but with smearing, older PAW data and coarser k-meshes, the spin–orbit part in its multicollinear form, which we trust less, differed from the projected form's by a median of 21%, and had the other sign for 6. In the projected form, second variation came within 10% of self-consistent runs for 56 of the 58 of those that had both."}, "notes": ["In the calculated order, spins are opposed in all of the Mn–Mn pairs at 2.95 Å and in none at 3.02 Å. The real crystal's pattern can be another.", "The anisotropy is for 0 K, and includes the dipolar energy. We haven't tested the orbital moments against measurements.", "An element's sites are numbered as they come in the structure.", "The remaining notes are on the crystal's structure and ground state.", "r²SCAN can give a metal moments that are too large, or that the real one lacks, and can choose the wrong order.", "r²SCAN's large moments on Mn made several metals' volumes over 5% too large in our tests."], "caution": "Some of these results are doubtful; see the notes after them.", "structure": {"cell": {"a": 4.21, "b": 12.629, "c": 3.019}, "sites": [["Mn", "4i", 0, 0.3319, 0], ["Ru", "2c", 0.5, 0, 0.5], ["Ru", "4j", 0, 0.1673, 0.5], ["Ga", "2a", 0, 0, 0]], "relaxed_in": "r²SCAN", "starting_structure": "a calculated one from the Alexandria database"}, "values": {"anisotropy_constant_MJ_per_m3": 0.19, "anisotropy_energy_meV_per_magnetic_atom": 0.048, "easy_axis": "c", "hard_axis": "b", "direction_is_clear_of_the_k_point_error": true, "orbital_moments_μB": {"spins along c": {"Mn": 0.028, "Ru1": 0.027, "Ru2": 0.016}, "spins along a": {"Mn": 0.027, "Ru1": 0.023, "Ru2": -0.006}}}, "ground_state": {"method": "r²SCAN", "program": "dft", "energy_above_hull_meV_per_atom": 31, "magnetic_order": "antiferromagnetic"}, "notes_on_the_results": {"notes": ["Spin–orbit coupling is added to the collinear state by second variation. In r²SCAN the spin moments within atomic spheres are Mn ±3.37, Ru1 ±0.18 μB.", "The easiest direction is c. Spins along a cost 0.048 meV per magnetic atom more, and along b, the hardest, 0.340. The barrier between the first two is K = 0.194 MJ/m³, to within about 0.049 from the k-points and how they are summed.", "In meV per magnetic atom, the energy along a less that along c is made of +0.009 from spin–orbit coupling in second variation with smearing, −0.024 from removing the smearing and +0.063 from the dipolar fields between the atoms (without a sample's shape). Half the change in each element's spin–orbit energy is Mn −0.073, Ru +0.092, Ga +0.005. That splits what two elements cause together equally between them, and would add up to the first part if second order were exact. The shares leave out what removing the smearing adds, so they are at best a rough guide to which element causes the anisotropy.", "Orbital moments are means over a site's atoms, projected on orthogonalised (Löwdin) atomic orbitals, in second variation, and positive where parallel to the atom's spin.", "The elements' parts nearly cancel, so second variation may be far off a self-consistent result.", "The dipolar part is summed over the spin density of the run without spin–orbit coupling. It leaves out each atom's field on itself, taking an atom to be all the points that lie nearest to it. With touching spheres as the atoms, it would be +0.061 meV per magnetic atom, in place of +0.063.", "In its projected form, r²SCAN sees the spin density only along the direction that is being tested, so a tilt of the spins away from that direction has no exchange field.", "The finest k-mesh has 7,938 points. The directions' energies are summed on it by tetrahedra, which have no smearing but converge more slowly with the k-mesh. The density, the spin and orbital moments and the elements' shares have a Gaussian smearing of 0.1 eV. The PAW data and the cutoff, of 528 eV, are the defaults of the DFT code."]}, "run_times": {"this_property": ["r²SCAN single point (12 atoms, 294 k-points, spin-polarised): 16 s on 8 vCPUs (Intel Xeon).", "NumPy and SciPy, dipolar sum over the spin density: 4 s on 8 vCPUs (Intel Xeon).", "r²SCAN single point with force-theorem magnetic anisotropy, continued from the converged state, 2 runs (12 atoms, 294 k-points, spin-polarised): 4.7 min (2,352-point k-mesh for the non-self-consistent bands) and 11 min (7,938-point k-mesh for the non-self-consistent bands) on 8 vCPUs (Intel Xeon).", "Together these used 2.1 vCPU-hours."]}}